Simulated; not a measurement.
{"property": "energy of a planar fault", "host": "Pt", "host_structure": "fcc", "fault": "twin lamella three spacings thick on (1 1 1)", "series": ["The twin lamella three spacings thick on (1 1 1) in fcc crystals", "Planar faults in fcc Pt"], "definition": "The energy is the excess over the perfect crystal, for each unit of the fault's area. The energy is the whole inclusion's, with both its faces.", "method": "r²SCAN, with plane waves and PAW, in a periodic cell of 12 atoms with no vacuum, and one fault in its 27 Å. The stacking defines the structure, so none was searched for. The atoms and the cell relaxed along the normal, keeping the threefold symmetry. The plane waves faded out smoothly about a cutoff of 570 eV, with Gaussian smearing of 0.2 eV, and energies are taken to zero width. It was relaxed on 22×22×3 k-points, and its energy is on 40×40×4. The DFT code's search for lower electronic states ran on each final structure, and included magnetic ones. PBEsol, RPBE and LDA repeated it as single points on r²SCAN's structures, at 330, 330 and 330 eV. The structures were scaled by 0.994 for PBEsol, 1.013 for RPBE and 0.988 for LDA, which brings the pure host to that functional's own volume. There is no spin–orbit coupling, and no vibration or temperature. Neighbours are listed out to 3.40 Å, or to 1.22 times the nearest one's distance if that is more.", "known_errors": "Against measured intrinsic faults in eight fcc metals, three of them from compilations, the median error was 7% (11 mJ/m²) in r²SCAN, 9% in PBEsol and 21% in RPBE. Other stackings weren't checked, nor any hcp metal but Co. Cells half as long again moved 14 faults' energies by 1.2 mJ/m² (0.5%) on average, and at most by 9 (2.5%). A metal's expansion is an estimate, corrected by the finer mesh's stress and a guessed stiffness, and can differ by 0.05 Å from its relaxed structure's.", "fault_energy_mJ_per_m2": {"r2SCAN": 327, "PBEsol": 311, "RPBE": 272, "LDA": 323}, "agreement": "The methods agree on the sign. They span 55, or 18% of their mean size.", "at_the_fault_r2SCAN": {"energy_for_each_cell_of_the_plane_meV": 137.3, "area_of_that_cell_ang2": 6.73, "on_the_coarser_mesh_mJ_per_m2": 329, "expansion_along_the_normal_ang": 0.08, "before_relaxing_mJ_per_m2": 346, "layers_by_cubic_or_hexagonal_stacking": "cccchcchcccc", "nearest_inequivalent_atoms": [{"element": "Pt", "height_ang": -3.43, "stacking": "hexagonal", "neighbours_ang": "6 Pt at 2.787, 6 Pt at 2.807", "bader_charge_e": -0.01}, {"element": "Pt", "height_ang": -1.13, "stacking": "cubic", "neighbours_ang": "3 Pt at 2.779, 6 Pt at 2.787, 3 Pt at 2.807", "bader_charge_e": 0.01}]}, "perfect_crystal_r2SCAN": {"space_group": "Fm-3m (225)", "unstrained_cell_to_which_the_indices_refer": {"a_ang": 3.942, "b_ang": 3.942, "c_ang": 3.942, "alpha": 90.0, "beta": 90.0, "gamma": 90.0}, "bulk_modulus_at_fixed_shape_and_sites_GPa": 271, "atoms": [{"element": "Pt", "neighbours_ang": "12 Pt at 2.787", "bader_charge_e": 0.0}]}, "structure_r2SCAN": {"space_group": "P-3m1 (164)", "cell_ang": [[2.787, 0.0, 0.0], [1.394, 2.414, 0.0], [0.0, 0.0, 27.385]], "atoms_ang": ["Pt 0.000 0.000 -0.039", "Pt 2.787 1.609 2.237", "Pt 1.394 0.805 4.512", "Pt 0.000 0.000 6.782", "Pt 2.787 1.609 9.083", "Pt 0.000 0.000 11.383", "Pt 1.394 0.805 13.649", "Pt 2.787 1.609 15.949", "Pt 1.394 0.805 18.250", "Pt 0.000 0.000 20.521", "Pt 2.787 1.609 22.795", "Pt 1.394 0.805 25.071"]}, "run_times": ["r²SCAN relaxation of the perfect crystal, in the DFT code (1 atoms): 16 s on 8 vCPUs (AMD EPYC).", "r²SCAN relaxation of a fault, with single points of it and of the perfect crystal, in the DFT code, in which at least one calculation stopped for want of memory (12 atoms): 1,775 s on 16 vCPUs (Intel Xeon 6975P-C).", "PBEsol search for the perfect crystal's volume, in the DFT code (1 atoms): 5 s on 8 vCPUs (AMD EPYC).", "PBEsol single points on r²SCAN's structures, in the DFT code (12 atoms): 135 s on 16 vCPUs (Intel Xeon 6975P-C).", "RPBE search for the perfect crystal's volume, in the DFT code (1 atoms): 5 s on 8 vCPUs (AMD EPYC).", "RPBE single points on r²SCAN's structures, in the DFT code (12 atoms): 115 s on 16 vCPUs (AMD EPYC 9755).", "LDA search for the perfect crystal's volume, in the DFT code (1 atoms): 4 s on 8 vCPUs (AMD EPYC).", "LDA single points on r²SCAN's structures, in the DFT code (12 atoms): 94 s on 16 vCPUs (AMD EPYC 9755)."]}